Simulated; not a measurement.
{"formula": "HgZnTe2", "space_group": "I-42d", "property": "vacancy", "of": {"defect": "Hg vacancy", "charge": 0}, "method": {"name": "r²SCAN+rVV10 supercell, relaxed in a fixed cell", "program": "dft", "known_error": "In 25 pure metals the vacancy's energy was 0.3 eV from the measured one on average and up to 1.1 eV off, and five vacancies other than O's in compounds with a gap were 0.2 to 1.1 eV too low; no alloy or metallic compound was checked, and of magnetic compounds only two oxides, whose O vacancies were 0.3 and 0.9 eV too high."}, "notes": ["It is in a supercell of 64 atoms that repeats every 12.6 Å.", "In the compound the chemical potential of Hg is at most its element's, and wherever it is lower, the vacancy costs less by as much.", "This functional tends to spread holes that may really be localised, with a distortion and a deep level, and no starting structure was made to localise a single one.", "Only the neutral defect was calculated, though in a crystal with a gap a charged one may cost less.", "The values leave out spin–orbit coupling.", "The remaining notes are on the crystal's structure and ground state.", "The ground state's two gaps alone don't show whether spin–orbit coupling has inverted the bands.", "Without spin–orbit coupling, a narrow gap in r²SCAN+rVV10 of a compound of Sb, Te, Hg or Tl can be too wide as well as too narrow.", "With spin–orbit coupling a gap in r²SCAN+rVV10 is usually too narrow, unless the bands are inverted, so it needn't be nearer the real one than the gap without."], "caution": "Some of these results are doubtful; see the notes after them.", "values": {"formation_energy_with_its_atom_put_in_its_element_eV": 1.43, "the_same_with_no_atom_moved_eV": 2.06, "element_as": "solid Hg (space group R-3m)", "change_of_net_moment_muB": 0.0}, "structure": {"cell": {"a": 6.312, "c": 12.513}, "sites": [["Hg", "4a", 0, 0, 0], ["Zn", "4b", 0, 0, 0.5], ["Te", "8d", 0.2757, 0.25, 0.125]], "relaxed_in": "r²SCAN+rVV10", "starting_structure": "a calculated one from the Open Quantum Materials Database"}, "ground_state": {"method": "r²SCAN+rVV10", "program": "dft", "energy_above_hull_meV_per_atom": 3, "magnetic_order": "none"}, "notes_on_the_results": {"notes": ["Relaxing moves the nearest atoms: 4 Te by 0.31 Å inwards.", "The crystal's gap in r²SCAN+rVV10 is 0.59 eV, and the vacancy leaves 2.0 holes in the valence band or near it. Electrons or holes crowd the band of so small a cell, and an estimate of that, 0.24 eV, has been taken off the energy. Even so, the vacancy's energy can lie 0.5 eV from a lone one's.", "A learned potential (PET-OMat) gave DFT its first guess, and found no other low minimum by pushing the atoms around this vacancy. From the undistorted crystal, DFT reached the same energy. Two further starting structures for DFT had a new bond between two of the vacancy's anions. Those gave no clearly lower form. Also relaxed: the same site from a starting structure with bonded anions, 0.57 eV higher (its largest move is Te's 1.03 Å and its shortest new contact is Te–Te at 2.84 Å); the same site from a starting structure with bonded anions, 0.84 eV higher (its largest move is Te's 0.93 Å and its shortest new contact is Te–Te at 2.84 Å). A hybrid might put the form with bonded anions lowest, since a functional without exact exchange favours holes that are spread out. HSE with 34.5% exact exchange and spin–orbit coupling puts the Te–Te pair of CdTe's Cd vacancy 0.52 eV under the tetrahedral form (Kavanagh et al., arXiv:2103.00984)."]}, "run_times": {"this_property": ["The learned potential PET-OMat, relaxations of a supercell with a vacancy (63 atoms, 1 defect position): 34 s on 16 vCPUs (AMD EPYC).", "r²SCAN+rVV10 relaxation in a fixed cell, 5 runs (9 k-points): from 33 s (63 atoms, 5 steps) to 2.1 min (63 atoms, 10 steps) on 16 vCPUs (AMD EPYC), summing to 6.2 min.", "r²SCAN+rVV10 single point, 10 runs (63 atoms): from 33 s (9 k-points) to 2.9 min (9 k-points, spin-polarised) on 16 vCPUs (AMD EPYC), summing to 14 min.", "r²SCAN+rVV10 single point (8 atoms, 72 k-points): 8 s on 4 vCPUs (AMD EPYC).", "Together these used 5.5 vCPU-hours.", "Its runs, timed or not, include those on the perfect crystal, but not any shared ones behind its element's energy."]}}